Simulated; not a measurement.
{"fragment": "BOC(CF3)(CHC(CF3)(O))", "formula": "BC5HO2F6", "face": "Ir(211)", "about": "Part of a network of reactions for the thermal atomic layer deposition of Ir on itself. The slab was cut from the crystal at rev-vdW-DF2's lattice (a = 3.859 Å), and is 8.5 Å thick, with its lowest 50% of atoms held. It has (111) terraces three atoms wide, between (100) steps. In rev-vdW-DF2's tests of this slab with Cl, CO and an adatom, a finer k-mesh than the energies' moved an energy of adsorption by up to 0.008 eV (0.4%), a wider cell (where the site was the same) by 0.009 eV (0.5%), and more held layers by 0.02 eV (1.2%), where the percentages are of those energies' mean size.", "method": "Plane-wave PAW DFT. rev-vdW-DF2 made the structures and vibrations, from starts that learned potentials proposed, and r²SCAN+rVV10, optB88-vdW and RPBE are single points on those structures. optB88-vdW is close kin to rev-vdW-DF2, so their agreement shows little, and RPBE has no dispersion, so it binds large fragments too weakly. A star marks what is adsorbed. Each fragment is alone in its cell on a clean face, where a film that grows is crowded and rough. Energies are electronic, with no zero-point energy unless they say so. The slab is Ir120, with its lowest 60 atoms held, in a cell of 1.82 nm² by 27.5 Å, with a dipole correction. Its k-mesh is 2×2 shifted for structures and 2×2 shifted for energies, which are extrapolated from a Gaussian smearing of 0.2 eV. Each energy had a search for lower electronic states. rev-vdW-DF2's also tested for a magnet, and the other methods have spin only where it found one. Free molecules and solids were relaxed in rev-vdW-DF2 too, in cells and meshes of their own, and each method has one cutoff for them and the slab. Atoms count as bonded within 1.22 times the sum of their covalent radii plus 0.1 Å, and hollows of different stacking aren't told apart. Wavenumbers are with the slab held still, so by the reduced mass the stretch of a bond to one of its atoms is too low, by up to about half where that atom is much the lighter.", "search": "The learned potential PET-MAD relaxed 112 starts, which were made by docking it at random sites. It then tried 96 changes to the lowest. Another learned potential relaxed 144 more starts. DFT relaxed 4 of the proposed structures.", "known_errors": ["Against 9 binding energies of H, O and small molecules on Ru, Rh and Ir, derived from measurements, the mean absolute error was 0.33 eV (29% of the mean size) in rev-vdW-DF2, 0.49 (43%) in r²SCAN+rVV10, 0.33 (29%) in optB88-vdW and 0.29 (25%) in RPBE. In rev-vdW-DF2, all of them were too strong. RPBE's error is mostly that of NH₃ and two alkanes, which it binds too weakly or not at all. In rev-vdW-DF2, 7 differences between them of over 0.2 eV (0.61 on average) were 25% off, and 100% had the right sign. So rev-vdW-DF2 missed our pass mark (0.2 eV and 25%, with differences under 50% off and 85% right in sign). Trends between faces are barely tested. No measured case had a halogen, a precursor or a large ligand, or was on Mo or a compound.", "A random 75 early fragments were searched again, about three times as hard and from another seed. In rev-vdW-DF2 that found a state over 0.1 eV lower (3% of a mean formation energy) in 6 of them, by at most 0.8 eV. The larger ones among them had had about 50 to 65 starts on PET-MAD, where later ones have 112."], "first_starts_that_became_something_else_on_PET-MAD": {"cyclo[BC(CF3)(CHC(CF3)(O))O]*": 13, "BOC(CF)(CHC(CF3)(O))* + 2 F*": 1, "BOC(CF)(CHC(CF2)(O))* + 3 F*": 1, "cyclo[C(CF3)(OB)CHC(CF3)O]*": 1, "others": 1}, "formation_energy_eV": {"reaction": "BH3(g) + 2 H2O(g) + 5 CH4(g) + 6 HF(g) → BOC(CF3)(CHC(CF3)(O))* + 16 H2(g)", "rev-vdW-DF2": 5.11, "r²SCAN+rVV10": 5.23, "optB88-vdW": 4.96, "RPBE": 8.8, "range": "3.84 eV, 64% of their mean size (0.27 eV without RPBE)", "signs": "agree"}, "in_rev-vdW-DF2": {"bonded": "B to 2 Ir; C to 1 Ir (×3); O to 1 Ir", "bonds_to_the_slab_Å": {"B1–Ir(s)": [2.08, 2.09], "C3–Ir(s)": [2.13], "C4–Ir(s)": [2.19], "C6–Ir(s)": [2.18], "O7–Ir(s)": [1.99]}, "own_bonds_Å": {"B1–O2": 1.34, "O2–C3": 1.47, "C3–C4": 1.52, "C4–C6": 1.45, "C6–O7": 1.35, "C6–C8": 1.53, "C8–F9": 1.35, "C8–F10": 1.36, "C8–F11": 1.35, "C3–C12": 1.56, "C12–F13": 1.36, "C12–F14": 1.35, "C12–F15": 1.35}, "bader_charge_e": -0.45, "bader_charges_e": {"B1": 1.13, "O2": -1.29, "C3": 0.33, "C4": -0.08, "C6": 0.54, "O7": -0.94, "C8": 1.77, "F9": -0.63, "F10": -0.63, "F11": -0.61, "C12": 1.76, "F13": -0.61, "F14": -0.64, "F15": -0.64}, "work_function_eV": {"clean": 5.53, "with_it": 5.84}, "d_band_centre_of_the_bonded_atoms_when_clean_eV": -2.05, "largest_move_of_a_slab_atom_Å": 0.14, "wavenumbers_cm-1": "46 49 55 61 71 82 123 169 195 216 234 252 290 295 347 383 399 432 453 479 485 502 516 544 561 597 663 680 702 778 787 878 887 981 1051 1073 1087 1102 1114 1162 1196 1224 1281 1346 3058", "poses_and_their_eV_above_it_on_the_structures_mesh": [["B to 2 Ir; C to 1 Ir (×3); O to 1 Ir", 0.0], ["B to 2 Ir; C to 1 Ir (×3); O to 1 Ir", 0.03], ["B to 3 Ir; C to 1 Ir (×3); O to 1 Ir", 0.04], ["B to 3 Ir; C to 1 Ir (×2); O to 1 Ir", 0.16]], "structure_Å": "B1 0.00 0.00 0.71; O2 0.91 0.07 1.69; C3 2.24 -0.53 1.47; C4 3.30 0.48 1.87; H5 2.91 1.36 2.39; C6 4.71 0.19 2.08; O7 5.24 -1.05 1.96; C8 5.50 1.04 3.07; F9 6.80 1.12 2.73; F10 5.01 2.31 3.16; F11 5.43 0.49 4.31; C12 2.14 -1.76 2.41; F13 2.13 -1.34 3.70; F14 0.98 -2.44 2.20; F15 3.14 -2.66 2.29; Ir(s) 0.28 0.18 -1.34; Ir(s) -1.95 -0.26 0.03; Ir(s) 2.68 -0.78 -0.60; Ir(s) 4.45 1.07 0.10; Ir(s) 5.18 -1.64 0.06"}, "run_times": ["a search for a fragment's poses with the learned potential PET-MAD (135 atoms): 1,235 s on 16 vCPUs (AMD EPYC).", "relaxations with a learned potential, and not DFT (135 atoms): 29 s on one shared H100.", "rev-vdW-DF2 relaxation of a slab, 5 runs (120 to 135 atoms): 117 to 1,602 s each on 16 vCPUs (AMD EPYC, Intel Xeon).", "rev-vdW-DF2 single point on a slab, with a search for lower electronic states, 3 runs (120 to 135 atoms): 104 to 699 s each on 16 vCPUs (AMD EPYC).", "r²SCAN+rVV10 single point on a slab, with a search for lower electronic states, 2 runs (120 to 135 atoms): 311 to 1,031 s each on 16 vCPUs (AMD EPYC, Intel Xeon).", "optB88-vdW single point on a slab, with a search for lower electronic states, 2 runs (120 to 135 atoms): 120 to 188 s each on 16 vCPUs (AMD EPYC, Intel Xeon).", "RPBE single point on a slab, with a search for lower electronic states, 2 runs (120 to 135 atoms): 76 to 177 s each on 16 vCPUs (AMD EPYC, Intel Xeon).", "rev-vdW-DF2 force constants of an adsorbate by finite differences in the DFT code, 3 runs (135 atoms): 1,356 to 4,106 s each on 16 vCPUs (AMD EPYC, Intel Xeon)."]}